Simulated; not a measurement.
{"series": "A free film of polar orthorhombic (Pca2₁) Hf0.5Zr0.5O2 with (001) faces, 8 layers of cations thick, at its crystal's own lattice", "what_changes": "what cancels the polarisation's bound charge", "about": "These values are gathered from the members' own records, and the series may have further members that aren't given here. A pair of members is compared in the methods that have both. The methods disagree on it if two put it in opposite orders, each by more than any stated margin, and it's otherwise too close to tell if one is within that margin. Signs are counted likewise. A percentage is null where the mean size is within the margin. Agreement between methods doesn't show that they're right.", "quantities": [{"quantity": "the film's gap, in eV", "methods_and_checks": [{"for": ["nothing"], "about": "Single points, in VASP unless another code is named, on r²SCAN+rVV10 structures that the learned potential PET-MAD searched, at 0 K with static nuclei. One-shot HSE06 is HSE06's energy and levels on r²SCAN+rVV10's orbitals, without self-consistency. The crystals' ionisation energies in HSE06, one-shot or self-consistent, against 9 from photoemission on oxides and GaN: 7% off on average (our mark is 10%), and 3 are too large in size; the changes between them are 71% off (mark 50%), and 24 of 27 go the right way. This missed our marks. A search with twice the effort, from another seed, found a lower form, by over 0.02 J/m², in 0 of 40 bare films that keep their phase. The largest gain was 0.00 J/m², or 0% of their mean surface energy. The records give the forms so found, but a film with no such start may have missed as much. One-shot gaps are wider than self-consistent ones by 10% in TiO2, 32% in CeO2, and within 5% of them in our other compounds that had both."}, {"for": ["1 × (F⁻ added on the polarisation's positive face and O replaced by F on its negative one)"], "about": "Single points, in VASP unless another code is named, on r²SCAN+rVV10 structures that the learned potential PET-MAD searched, at 0 K with static nuclei. One-shot HSE06 is HSE06's energy and levels on r²SCAN+rVV10's orbitals, without self-consistency. The crystals' ionisation energies in HSE06, one-shot or self-consistent, against 9 from photoemission on oxides and GaN: 7% off on average (our mark is 10%), and 3 are too large in size; the changes between them are 71% off (mark 50%), and 24 of 27 go the right way. This missed our marks. A search with twice the effort, from another seed, found a lower form, by over 0.02 J/m², in 3 of 34 films with an ending or moved ions that keep their phase. The largest gain was 0.09 J/m², or 8% of their mean surface energy. The records give the forms so found, but a film with no such start may have missed as much. One-shot gaps are wider than self-consistent ones by 10% in TiO2, 32% in CeO2, and within 5% of them in our other compounds that had both."}, {"for": ["1 × (OH⁻ added on the polarisation's positive face and H⁺ added on its negative one)"], "about": "Single points, in VASP unless another code is named, on r²SCAN+rVV10 structures that the learned potential PET-MAD searched, at 0 K with static nuclei. One-shot HSE06 is HSE06's energy and levels on r²SCAN+rVV10's orbitals, without self-consistency. The crystals' ionisation energies in HSE06, one-shot or self-consistent, against 9 from photoemission on oxides and GaN: 7% off on average (our mark is 10%), and 3 are too large in size; the changes between them are 71% off (mark 50%), and 24 of 27 go the right way. This missed our marks. A search with twice the effort, from another seed, found a lower form, by over 0.02 J/m², in 3 of 34 films with an ending or moved ions that keep their phase. The largest gain was 0.09 J/m², or 8% of their mean surface energy. The records give the forms so found, but a film with no such start may have missed as much. With hydrogen on the faces, the levels depend on which of several nearly tied arrangements is lowest. In 33 of our first 94 watered films with several forms, those within 0.1 eV of each other differed by over 0.5 eV in the vacuum's step, and by up to 1.9 eV, or 30% of an ionisation energy. One-shot gaps are wider than self-consistent ones by 10% in TiO2, 32% in CeO2, and within 5% of them in our other compounds that had both."}], "members": [{"member": "nothing", "note": "It has left its phase, as it was cut, and its middle fits the monoclinic (P2₁/c) crystal.", "r²SCAN+rVV10": 4.06, "one-shot HSE06": 5.27, "HSE06": 5.14}, {"member": "1 × (F⁻ added on the polarisation's positive face and O replaced by F on its negative one)", "r²SCAN+rVV10": 3.88, "one-shot HSE06": 5.13, "HSE06": 5.14}, {"member": "1 × (OH⁻ added on the polarisation's positive face and H⁺ added on its negative one)", "r²SCAN+rVV10": 3.94, "one-shot HSE06": 5.21, "HSE06": 5.1}], "agreement": {"margin": 0.05, "all methods": {"on_each_member's_sign": {"agree": 3, "disagree": 0}, "on_each_pair's_order": {"agree": 0, "disagree": 0, "too_close_to_tell": 3}}, "one-shot HSE06 against r²SCAN+rVV10": {"on_each_member's_sign": {"agree": 3, "disagree": 0}, "on_each_pair's_order": {"agree": 3, "disagree": 0}, "mean_difference": 1.24, "mean_absolute_difference_as_percent_of_the_mean_size": 31.4, "mean_absolute_difference_in_changes_between_members_as_percent_of_their_mean_size": 33.3}, "HSE06 against r²SCAN+rVV10": {"on_each_member's_sign": {"agree": 3, "disagree": 0}, "on_each_pair's_order": {"agree": 0, "disagree": 0, "too_close_to_tell": 3}, "mean_difference": 1.17, "mean_absolute_difference_as_percent_of_the_mean_size": 29.5, "mean_absolute_difference_in_changes_between_members_as_percent_of_their_mean_size": 100.0}}}, {"quantity": "the crystal's ionisation energy through the film's faces, as their mean, in eV", "methods_and_checks": [{"for": ["nothing"], "about": "Single points, in VASP unless another code is named, on r²SCAN+rVV10 structures that the learned potential PET-MAD searched, at 0 K with static nuclei. One-shot HSE06 is HSE06's energy and levels on r²SCAN+rVV10's orbitals, without self-consistency. The crystals' ionisation energies in HSE06, one-shot or self-consistent, against 9 from photoemission on oxides and GaN: 7% off on average (our mark is 10%), and 3 are too large in size; the changes between them are 71% off (mark 50%), and 24 of 27 go the right way. This missed our marks. A search with twice the effort, from another seed, found a lower form, by over 0.02 J/m², in 0 of 40 bare films that keep their phase. The largest gain was 0.00 J/m², or 0% of their mean surface energy. The records give the forms so found, but a film with no such start may have missed as much. One-shot gaps are wider than self-consistent ones by 10% in TiO2, 32% in CeO2, and within 5% of them in our other compounds that had both."}, {"for": ["1 × (F⁻ added on the polarisation's positive face and O replaced by F on its negative one)"], "about": "Single points, in VASP unless another code is named, on r²SCAN+rVV10 structures that the learned potential PET-MAD searched, at 0 K with static nuclei. One-shot HSE06 is HSE06's energy and levels on r²SCAN+rVV10's orbitals, without self-consistency. The crystals' ionisation energies in HSE06, one-shot or self-consistent, against 9 from photoemission on oxides and GaN: 7% off on average (our mark is 10%), and 3 are too large in size; the changes between them are 71% off (mark 50%), and 24 of 27 go the right way. This missed our marks. A search with twice the effort, from another seed, found a lower form, by over 0.02 J/m², in 3 of 34 films with an ending or moved ions that keep their phase. The largest gain was 0.09 J/m², or 8% of their mean surface energy. The records give the forms so found, but a film with no such start may have missed as much. One-shot gaps are wider than self-consistent ones by 10% in TiO2, 32% in CeO2, and within 5% of them in our other compounds that had both."}, {"for": ["1 × (OH⁻ added on the polarisation's positive face and H⁺ added on its negative one)"], "about": "Single points, in VASP unless another code is named, on r²SCAN+rVV10 structures that the learned potential PET-MAD searched, at 0 K with static nuclei. One-shot HSE06 is HSE06's energy and levels on r²SCAN+rVV10's orbitals, without self-consistency. The crystals' ionisation energies in HSE06, one-shot or self-consistent, against 9 from photoemission on oxides and GaN: 7% off on average (our mark is 10%), and 3 are too large in size; the changes between them are 71% off (mark 50%), and 24 of 27 go the right way. This missed our marks. A search with twice the effort, from another seed, found a lower form, by over 0.02 J/m², in 3 of 34 films with an ending or moved ions that keep their phase. The largest gain was 0.09 J/m², or 8% of their mean surface energy. The records give the forms so found, but a film with no such start may have missed as much. With hydrogen on the faces, the levels depend on which of several nearly tied arrangements is lowest. In 33 of our first 94 watered films with several forms, those within 0.1 eV of each other differed by over 0.5 eV in the vacuum's step, and by up to 1.9 eV, or 30% of an ionisation energy. One-shot gaps are wider than self-consistent ones by 10% in TiO2, 32% in CeO2, and within 5% of them in our other compounds that had both."}], "members": [{"member": "nothing", "note": "It has left its phase, as it was cut, and its middle fits the monoclinic (P2₁/c) crystal."}, {"member": "1 × (F⁻ added on the polarisation's positive face and O replaced by F on its negative one)", "r²SCAN+rVV10": 7.19, "one-shot HSE06": 7.94, "HSE06": 7.92}, {"member": "1 × (OH⁻ added on the polarisation's positive face and H⁺ added on its negative one)", "r²SCAN+rVV10": 6.77, "one-shot HSE06": 7.52, "HSE06": 7.47}], "agreement": {"margin": 0.05, "all methods": {"on_each_member's_sign": {"agree": 2, "disagree": 0}, "on_each_pair's_order": {"agree": 1, "disagree": 0}}, "one-shot HSE06 against r²SCAN+rVV10": {"on_each_member's_sign": {"agree": 2, "disagree": 0}, "on_each_pair's_order": {"agree": 1, "disagree": 0}, "mean_difference": 0.75, "mean_absolute_difference_as_percent_of_the_mean_size": 10.7, "mean_absolute_difference_in_changes_between_members_as_percent_of_their_mean_size": 0.0}, "HSE06 against r²SCAN+rVV10": {"on_each_member's_sign": {"agree": 2, "disagree": 0}, "on_each_pair's_order": {"agree": 1, "disagree": 0}, "mean_difference": 0.715, "mean_absolute_difference_as_percent_of_the_mean_size": 10.2, "mean_absolute_difference_in_changes_between_members_as_percent_of_their_mean_size": 7.1}}}, {"quantity": "the mean surface stress, in N/m", "methods_and_checks": [{"for": ["nothing"], "about": "Single points, in VASP unless another code is named, on r²SCAN+rVV10 structures that the learned potential PET-MAD searched, at 0 K with static nuclei. One-shot HSE06 is HSE06's energy and levels on r²SCAN+rVV10's orbitals, without self-consistency. It hasn't been checked against measurements. A search with twice the effort, from another seed, found a lower form, by over 0.02 J/m², in 0 of 40 bare films that keep their phase. The largest gain was 0.00 J/m², or 0% of their mean surface energy. The records give the forms so found, but a film with no such start may have missed as much."}, {"for": ["1 × (F⁻ added on the polarisation's positive face and O replaced by F on its negative one)", "1 × (OH⁻ added on the polarisation's positive face and H⁺ added on its negative one)"], "about": "Single points, in VASP unless another code is named, on r²SCAN+rVV10 structures that the learned potential PET-MAD searched, at 0 K with static nuclei. One-shot HSE06 is HSE06's energy and levels on r²SCAN+rVV10's orbitals, without self-consistency. It hasn't been checked against measurements. A search with twice the effort, from another seed, found a lower form, by over 0.02 J/m², in 3 of 34 films with an ending or moved ions that keep their phase. The largest gain was 0.09 J/m², or 8% of their mean surface energy. The records give the forms so found, but a film with no such start may have missed as much."}], "members": [{"member": "nothing", "note": "It has left its phase, as it was cut, and its middle fits the monoclinic (P2₁/c) crystal."}, {"member": "1 × (F⁻ added on the polarisation's positive face and O replaced by F on its negative one)", "r²SCAN+rVV10": 0.77}, {"member": "1 × (OH⁻ added on the polarisation's positive face and H⁺ added on its negative one)", "r²SCAN+rVV10": 0.88}]}, {"quantity": "the vacuum's level beside the polarisation's negative face, over that beside its positive one, in eV", "methods_and_checks": [{"for": ["nothing"], "about": "Single points, in VASP unless another code is named, on r²SCAN+rVV10 structures that the learned potential PET-MAD searched, at 0 K with static nuclei. One-shot HSE06 is HSE06's energy and levels on r²SCAN+rVV10's orbitals, without self-consistency. It hasn't been checked against measurements. A search with twice the effort, from another seed, found a lower form, by over 0.02 J/m², in 0 of 40 bare films that keep their phase. The largest gain was 0.00 J/m², or 0% of their mean surface energy. The records give the forms so found, but a film with no such start may have missed as much."}, {"for": ["1 × (F⁻ added on the polarisation's positive face and O replaced by F on its negative one)"], "about": "Single points, in VASP unless another code is named, on r²SCAN+rVV10 structures that the learned potential PET-MAD searched, at 0 K with static nuclei. One-shot HSE06 is HSE06's energy and levels on r²SCAN+rVV10's orbitals, without self-consistency. It hasn't been checked against measurements. A search with twice the effort, from another seed, found a lower form, by over 0.02 J/m², in 3 of 34 films with an ending or moved ions that keep their phase. The largest gain was 0.09 J/m², or 8% of their mean surface energy. The records give the forms so found, but a film with no such start may have missed as much."}, {"for": ["1 × (OH⁻ added on the polarisation's positive face and H⁺ added on its negative one)"], "about": "Single points, in VASP unless another code is named, on r²SCAN+rVV10 structures that the learned potential PET-MAD searched, at 0 K with static nuclei. One-shot HSE06 is HSE06's energy and levels on r²SCAN+rVV10's orbitals, without self-consistency. It hasn't been checked against measurements. A search with twice the effort, from another seed, found a lower form, by over 0.02 J/m², in 3 of 34 films with an ending or moved ions that keep their phase. The largest gain was 0.09 J/m², or 8% of their mean surface energy. The records give the forms so found, but a film with no such start may have missed as much. With hydrogen on the faces, the levels depend on which of several nearly tied arrangements is lowest. In 33 of our first 94 watered films with several forms, those within 0.1 eV of each other differed by over 0.5 eV in the vacuum's step, and by up to 1.9 eV, or 30% of an ionisation energy."}], "members": [{"member": "nothing", "note": "It has left its phase, as it was cut, and its middle fits the monoclinic (P2₁/c) crystal.", "r²SCAN+rVV10": 0.0, "r²SCAN": 0.0, "PBEsol": 0.0, "LDA": 0.0}, {"member": "1 × (F⁻ added on the polarisation's positive face and O replaced by F on its negative one)", "r²SCAN+rVV10": 0.79, "r²SCAN": 0.78, "PBEsol": 0.75, "LDA": 0.78}, {"member": "1 × (OH⁻ added on the polarisation's positive face and H⁺ added on its negative one)", "r²SCAN+rVV10": -0.26, "r²SCAN": -0.27, "PBEsol": -0.27, "LDA": -0.27}], "agreement": {"margin": 0.05, "all methods": {"on_each_member's_sign": {"agree": 2, "disagree": 0, "too_close_to_tell": 1}, "on_each_pair's_order": {"agree": 3, "disagree": 0}}, "r²SCAN against r²SCAN+rVV10": {"on_each_member's_sign": {"agree": 2, "disagree": 0, "too_close_to_tell": 1}, "on_each_pair's_order": {"agree": 3, "disagree": 0}, "mean_difference": -0.00667, "mean_absolute_difference_as_percent_of_the_mean_size": 1.9, "mean_absolute_difference_in_changes_between_members_as_percent_of_their_mean_size": 1.0}, "PBEsol against r²SCAN+rVV10": {"on_each_member's_sign": {"agree": 2, "disagree": 0, "too_close_to_tell": 1}, "on_each_pair's_order": {"agree": 3, "disagree": 0}, "mean_difference": -0.0167, "mean_absolute_difference_as_percent_of_the_mean_size": 4.8, "mean_absolute_difference_in_changes_between_members_as_percent_of_their_mean_size": 3.8}, "LDA against r²SCAN+rVV10": {"on_each_member's_sign": {"agree": 2, "disagree": 0, "too_close_to_tell": 1}, "on_each_pair's_order": {"agree": 3, "disagree": 0}, "mean_difference": -0.00667, "mean_absolute_difference_as_percent_of_the_mean_size": 1.9, "mean_absolute_difference_in_changes_between_members_as_percent_of_their_mean_size": 1.0}}}, {"quantity": "the polar shift in the film's middle, as a percentage of the crystal's", "methods_and_checks": [{"for": ["nothing"], "about": "Single points, in VASP unless another code is named, on r²SCAN+rVV10 structures that the learned potential PET-MAD searched, at 0 K with static nuclei. One-shot HSE06 is HSE06's energy and levels on r²SCAN+rVV10's orbitals, without self-consistency. It hasn't been checked against measurements. A search with twice the effort, from another seed, found a lower form, by over 0.02 J/m², in 0 of 40 bare films that keep their phase. The largest gain was 0.00 J/m², or 0% of their mean surface energy. The records give the forms so found, but a film with no such start may have missed as much."}, {"for": ["1 × (F⁻ added on the polarisation's positive face and O replaced by F on its negative one)"], "about": "Single points, in VASP unless another code is named, on r²SCAN+rVV10 structures that the learned potential PET-MAD searched, at 0 K with static nuclei. One-shot HSE06 is HSE06's energy and levels on r²SCAN+rVV10's orbitals, without self-consistency. It hasn't been checked against measurements. A search with twice the effort, from another seed, found a lower form, by over 0.02 J/m², in 3 of 34 films with an ending or moved ions that keep their phase. The largest gain was 0.09 J/m², or 8% of their mean surface energy. The records give the forms so found, but a film with no such start may have missed as much."}, {"for": ["1 × (OH⁻ added on the polarisation's positive face and H⁺ added on its negative one)"], "about": "Single points, in VASP unless another code is named, on r²SCAN+rVV10 structures that the learned potential PET-MAD searched, at 0 K with static nuclei. One-shot HSE06 is HSE06's energy and levels on r²SCAN+rVV10's orbitals, without self-consistency. It hasn't been checked against measurements. A search with twice the effort, from another seed, found a lower form, by over 0.02 J/m², in 3 of 34 films with an ending or moved ions that keep their phase. The largest gain was 0.09 J/m², or 8% of their mean surface energy. The records give the forms so found, but a film with no such start may have missed as much. With hydrogen on the faces, the levels depend on which of several nearly tied arrangements is lowest. In 33 of our first 94 watered films with several forms, those within 0.1 eV of each other differed by over 0.5 eV in the vacuum's step, and by up to 1.9 eV, or 30% of an ionisation energy."}], "members": [{"member": "nothing", "note": "It has left its phase, as it was cut, and its middle fits the monoclinic (P2₁/c) crystal."}, {"member": "1 × (F⁻ added on the polarisation's positive face and O replaced by F on its negative one)", "r²SCAN+rVV10": 110.0}, {"member": "1 × (OH⁻ added on the polarisation's positive face and H⁺ added on its negative one)", "r²SCAN+rVV10": 109.0}]}]}